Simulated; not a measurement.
{"formula": "AgAl4Se7", "space_group": "Pmn2_1", "property": "band gap", "method": {"name": "HSE06, without phonons or spin–orbit coupling", "program": "dft", "known_error": "We have no test on such magnets, and in our tests on 44 magnetic insulators of 3d metals HSE06 missed the measured gap by 0.7 eV on average."}, "notes": ["Coordinates of k are in the reciprocal axes of the conventional cell.", "The remaining notes are on the crystal's structure and ground state.", "r²SCAN+rVV10 can choose the wrong magnetic order, or give one to a crystal that really has none."], "caution": "The crystal's structure or ground state is in some doubt; see the notes after the results.", "values": {"band_gap_eV": 0.36, "gap_type": "direct", "valence_top_at": "zone-boundary point k = (0.5, 0, 0.5)", "conduction_bottom_at": "zone-boundary point k = (0.5, 0, 0.5)", "least_direct_gap_eV": 0.36, "sizes_of_the_largest_moments_within_atomic_spheres_μB": {"Se": 0.21}}, "structure": {"cell": {"a": 14.908, "b": 6.892, "c": 6.449}, "sites": [["Ag", "2a", 0, 0.1673, 0], ["Al", "4b", 0.1274, 0.6727, 0.0737], ["Al", "4b", 0.2406, 0.8264, 0.5575], ["Se", "2a", 0, 0.8084, 0.9082], ["Se", "4b", 0.1102, 0.663, 0.4387], ["Se", "4b", 0.1414, 0.3606, 0.9141], ["Se", "4b", 0.2414, 0.1582, 0.4339]], "relaxed_in": "r²SCAN+rVV10", "starting_structure": "a calculated one from the Alexandria database"}, "ground_state": {"method": "r²SCAN+rVV10", "program": "dft", "energy_above_hull_meV_per_atom": 120, "band_gap_eV": 0.07, "magnetic_order": "ferromagnetic", "kind_of_order_is_decided_in_this_method": false}, "notes_on_the_results": {"notes": ["Both edges belong to the minority spin.", "The valence bands are as high at a point near k = (0.5, 0.17, 0.5), to within 0.01 eV.", "The remaining notes are on the crystal's structure and ground state.", "The magnetic order is undecided, since the lowest states are too close to rank with confidence. DFT often gives a metal weak moments that the real one lacks, so this one's may not be real."]}, "run_times": {"this_property": ["HSE06 single point with band energies, 2 runs (24 atoms, 18 k-points, spin-polarised): 2.7 min (bands at 5 k-points) and 3.3 min (bands at 12 k-points) on 32 vCPUs (Intel Xeon).", "PBEsol+U single point (24 atoms, 9 k-points, spin-polarised): 27 s on 4 vCPUs (Intel Xeon).", "HSE06 single point (24 atoms, 18 k-points, spin-polarised): 1.7 min on 32 vCPUs (Intel Xeon).", "Together these used 4.1 vCPU-hours."]}}